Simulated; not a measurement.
{"formula": "GdPt2", "space_group": "Fd-3m", "property": "relaxed structure and ground state", "method": {"name": "r²SCAN+D4", "program": "dft", "in_general": "The crystal is relaxed with density functional theory in a plane-wave PAW code, using r²SCAN+D4, with spin. That is r²SCAN, a meta-GGA functional, with the D4 correction for dispersion forces. DFT starts from a learned potential's guess (PET-MAD or PET-OMat) where that lies near the starting structure, and from the starting structure too where the guess goes far. A few collinear magnetic orders are tried wherever a moment survives, and the relaxation keeps the starting symmetry unless such an order lowers it. All this is at 0 K, for perfectly ordered crystals, without zero-point energy, spin–orbit coupling or a Hubbard U. D4 adds an attraction between pairs of atoms, whose strength goes by their elements, their numbers of neighbours and their estimated charges, and a term for triples. For many elements the pairs' strength can change abruptly with the number of neighbours, which put steps of up to 40 meV per atom in the energies of their measured crystals as we scaled the cells. Such steps turned up with Be, Na, Mg, K, Ca, Cr, Mn, Fe, Co, Ni, Rb, Sr, Tc, Ru, Pd, In, Sn, Cs, Ba, Eu, Re, Os, Tl and Pb, though seldom with some of them. Smaller ones, of up to about 7 meV per atom, also turned up with some of the other elements, most often Mo and W."}, "caution": "Some of these results are doubtful; see the notes after them.", "structure": {"origin_choice": 2, "cell": {"a": 7.654}, "sites": [["Gd", "8a", 0.125, 0.125, 0.125], ["Pt", "16d", 0.5, 0.5, 0.5]], "relaxed_in": "r²SCAN+D4", "starting_structure": "a measured one from the Crystallography Open Database", "before_relaxation": {"space_group": "Fd-3m", "origin_choice": 2, "cell": {"a": 7.634}, "sites": [["Gd", "8a", 0.125, 0.125, 0.125], ["Pt", "16d", 0.5, 0.5, 0.5]]}}, "values": {"volume_Å3_per_atom": 18.68, "density_g_per_cm3": 16.22, "formation_energy_eV_per_atom": -1.144, "band_gap_eV": 0.0, "magnetic_order": "ferromagnetic", "net_spin_moment_μB_per_formula_unit": 7.14, "largest_atomic_spin_moment_μB": 7.1}, "measured": ["Measured at an unlisted temperature: a = 7.634 Å (Journal of Physics F 6, 1125, 1976; COD 1522996). The relaxed volume is 0.8% larger."], "notes_on_the_results": {"notes": ["Relaxed GdPt₂: space group Fd-3m, 6 atoms in the primitive cell, 18.68 Å³ per atom, 16.22 g/cm³", "Neighbours: Gd has 12 Pt at 3.17 Å and 4 Gd at 3.31 Å. Pt has 6 Pt at 2.71 Å and 6 Gd at 3.17 Å [icosahedron].", "Formation energy: −1.144 eV per atom, from ferromagnetic hcp Gd (space group P6_3/mmc) and fcc Pt (space group Fm-3m).", "Magnetism: undecided, since the lowest states are too close to rank with confidence. One has opposed spins and no net moment, and the results here are for another, which is ferromagnetic, with a net moment of 7.14 μB per formula unit (μ₀M = 1.484 T). The moments within atomic spheres, whose radii are about 0.4 of each atom's shortest bond and so grow with it, are Gd 7.10, Pt −0.06 μB.", "This is the lowest state found from five collinear starts. On the structure relaxed from parallel spins, rougher runs with fewer k-points give the states these energies in meV per Gd, by the share of Gd–Gd pairs that are opposed: parallel, 0; 3/4 at 3.31 Å, +4.1; 1/4 at 3.31 Å, +5.2; half at 3.31 Å, +6.8; all at 3.31 Å, +12.0. With the full k-points, and relaxed only where that promised a gain, the best other state lies 1.1 meV per Gd higher.", "Band gap (r²SCAN+D4): none, so it is a metal. The density of states at the Fermi level, averaged over about 0.1 eV, is 0.47 per eV per atom. Its spin polarisation is 15%, in favour of the majority spin."]}, "run_times": {"this_calculation": ["r²SCAN+D4 single point, 7 runs (6 atoms, spin-polarised): from 5 s (7×7×7 k-mesh, light settings) to 13 s (1,024 k-points) on 4 vCPUs, summing to 55 s.", "r²SCAN+D4 single point, 4 runs (12 atoms, spin-polarised): from 7 s (256 k-points, light settings) to 20 s (512 k-points) on 16 vCPUs, summing to 52 s.", "r²SCAN+D4 relaxation (6 atoms, 7×7×7 k-mesh, spin-polarised, 4 steps): 9 s on 4 vCPUs (AMD EPYC).", "r²SCAN+D4 single point with band energies (6 atoms, 1,024 k-points, bands at 72 k-points, spin-polarised): 29 s on 4 vCPUs (Intel Xeon).", "Together these used 20 vCPU-minutes."]}}